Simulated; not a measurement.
{"material": "amorphous SiO₂/largely crystalline HfO₂ with an oxide layer of Al, at 10.9×10¹⁴ cations/cm²", "family": "thinner and thicker dipole layers between amorphous silica and largely crystalline hafnia", "design": {"dopant": "Al", "codopant": null, "share": 50, "cations": 12}, "added_cations_1e14_per_cm2": {"Al": 10.88}, "method": "Learned potentials made this structure. NEP89 quenched the two films, and PET-MAD relaxed them, and then, with every mass set to 25 u, melted the middle of the stack at 5000 K, held it at 3200 K for 4.5 ps, cooled it to 1400 K in 9 ps and then to 100 K, and relaxed it. r²SCAN at 500 eV (PAW, Γ point, dipole correction) then relaxed it for up to 12 steps, towards 0.12 eV/Å. Atoms tagged 0 stayed where the potentials put them, and those tagged 2 moved as one body. The undoped stacks' and crystalline oxides' values were calculated beforehand in the DFT code, with the same PAW files. A threshold shift is the vacuum step of a blank, which is the same stack with a layer of HfO₂, less this stack's. The blank's layer has as many cations as this one. What HSE06 adds to the blank is taken from a blank with eight. No cell was tested for whether bonds still join the silica to the hafnia.", "check_against_measurements": "At this dose the method failed its check. With La, Al and Y, mean shifts from the blank were 0.37 V off, where predicting no shift gives 0.29, though the three came out in the measured order. From the stack with no layer, which wasn't the check's zero, they were 0.20 V off. The measured values were interpolated or scaled from other doses, and the other elements and quantities are unchecked at this one. Measured with Al alone, in other stacks: +40 mV for each 10¹⁴/cm² (Suarez-Segovia et al., IEEE Electron Device Letters), and +0.12 V for 0.56 nm of its oxide (Zheng et al., IEEE Transactions on Electron Devices, 2022).", "limits": "There is no silicon channel, gate metal or fixed charge, and the layer was put at the interface by hand. The potentials have no explicit long-range electrostatics. PET-MAD's energies favour large dipoles more than r²SCAN's do, so it probably exaggerates differences between layers. The slab's free faces can set its gap. The melt's height is fixed by an assumed volume for each oxide, which the added thickness mostly repeats.", "note": "This is one small glass. Its step scatters from glass to glass by 0.6 to 1.2 V, depending on the layer, so only the mean of many is a prediction. A state's shares are as the DFT code divides it among the atoms, and another division would give other shares.", "zero_of_the_shifts": "The blank only adds HfO₂ to HfO₂, which should shift nothing, yet its vacuum step lies 0.41 ± 0.05 V from that of the stack with no layer, for an unknown cause. So the zero of these shifts is unsure by about that much, and those from the blank were mostly more negative than the measured ones.", "threshold_shift_of_all_cells_V": {"mean": 0.295, "standard_error": 0.088, "cells": 125, "mean_from_the_stack_with_no_layer": 0.718}, "r2SCAN": {"vacuum_step_hafnia_less_silica_eV": -2.933, "slab_gap_eV": 3.345, "highest_filled_state_shares": {"Si": 0.03, "O": 0.95, "Hf": 0.01, "Al": 0.01}, "lowest_empty_state_shares": {"Si": 0.0, "O": 0.39, "Hf": 0.61, "Al": 0.0}, "threshold_shift_V": 0.998, "largest_force_left_eV_per_angstrom": 0.102, "dopants": {"Al": {"effective_coordination_number": 4.22, "oxygen_bond_angstrom": 1.799, "share_of_its_oxygens_on_Si": 0.46, "share_of_its_oxygens_on_Hf": 0.56}}, "Si_O_Si_bridges": 37, "oxygens_on_one_Si": 23, "O_O_bonds": 0}, "structure_from_the_learned_potentials": {"cell_angstrom": [10.5, 10.5, 29.0], "elements": "Si O Si Si Si O O Si O O Si O O O O O Si O Si O O O O Si O Si Si O O O O Si O O O Si Si Si O O O Si Si Si Si O Si O O O O O O Si O O Si O O O O O O O O O Si O O Si O O Hf Hf O O O O Hf O Hf O O O O O O O Hf O O O O Hf Hf O O O Hf Hf O O Hf Hf O O O Hf O O O O O O O Hf Hf O Hf O O O O O O O O Hf O Hf O Hf Hf O O Hf O Hf O Hf O Hf Hf O Al O O O Al O Al Al Al Al O Al Al O O Al Al O O Al O O O O O Al O O O O", "tags": "000101000001100001110101011000110100001110110110101011000011010011101011212221211122111211212222122122212211221122212211112211121211211221221111111111111111111111111111111111", "positions_angstrom": [[4.517, 4.554, 5.992], [3.075, 4.313, 6.685], [4.161, 9.939, 6.009], [7.049, 0.364, 12.088], [8.043, 7.101, 6.074], [4.169, 0.737, 10.073], [4.951, 3.144, 5.335], [3.866, 0.668, 8.49], [1.1, 3.578, 8.352], [8.564, 9.489, 8.44], [5.426, 1.963, 6.352], [10.078, 10.314, 10.459], [2.237, 9.874, 18.779], [9.339, 2.092, 8.08], [1.422, 2.11, 6.244], [8.844, 5.83, 5.478], [1.598, 0.598, 6.825], [5.974, 1.536, 12.322], [3.052, 0.933, 11.217], [7.348, 10.285, 10.561], [9.036, 8.365, 6.136], [3.33, 6.082, 10.422], [6.899, 2.22, 6.918], [0.456, 10.088, 15.375], [2.257, 0.732, 8.303], [4.918, 5.901, 10.835], [8.687, 9.525, 10.06], [7.51, 6.721, 7.572], [4.508, 1.939, 7.706], [8.569, 0.456, 6.183], [9.196, 5.584, 11.883], [9.847, 7.024, 11.577], [5.689, 4.797, 7.098], [7.656, 3.516, 11.66], [2.621, 10.382, 5.789], [6.006, 6.187, 7.871], [9.541, 4.578, 6.193], [8.461, 1.982, 6.699], [2.384, 6.946, 12.794], [5.767, 5.978, 9.433], [8.873, 8.048, 10.766], [9.264, 9.726, 6.973], [2.092, 6.112, 11.438], [7.279, 9.376, 19.075], [1.624, 3.633, 6.799], [3.335, 1.819, 12.511], [0.764, 0.389, 11.332], [5.227, 0.574, 5.537], [1.731, 4.589, 11.895], [0.638, 4.596, 5.934], [0.749, 6.812, 10.789], [5.017, 7.252, 7.15], [1.697, 9.184, 14.654], [3.393, 9.416, 15.104], [9.304, 4.631, 7.827], [4.519, 5.859, 5.0], [5.155, 7.275, 5.523], [0.322, 10.137, 7.018], [10.113, 7.666, 13.111], [0.535, 0.949, 12.844], [6.736, 7.377, 5.14], [9.963, 3.187, 12.992], [4.384, 8.617, 5.102], [4.37, 9.854, 7.648], [6.781, 9.395, 12.906], [9.854, 3.562, 10.299], [9.149, 3.954, 11.729], [8.979, 3.137, 5.677], [5.729, 8.797, 18.651], [10.008, 3.449, 8.712], [2.175, 10.028, 11.41], [9.636, 9.948, 14.48], [3.65, 2.95, 22.479], [2.217, 6.439, 19.881], [8.893, 1.539, 21.994], [3.652, 1.578, 23.954], [1.903, 4.068, 22.177], [7.084, 5.528, 20.068], [0.151, 2.953, 22.474], [7.108, 0.059, 20.247], [5.247, 1.686, 19.887], [1.785, 4.645, 19.125], [5.398, 1.539, 21.993], [3.648, 6.837, 23.924], [4.024, 5.531, 19.448], [1.693, 7.34, 18.166], [9.308, 5.239, 18.764], [1.905, 9.324, 22.165], [8.79, 6.769, 19.905], [6.277, 6.118, 17.692], [7.15, 4.398, 23.998], [0.722, 3.869, 16.619], [3.647, 4.395, 23.999], [0.153, 8.208, 22.445], [5.398, 5.546, 23.563], [8.899, 4.065, 22.183], [3.352, 2.736, 17.038], [3.656, 9.634, 23.983], [8.903, 0.283, 23.571], [0.404, 8.998, 18.653], [5.398, 4.066, 22.187], [0.152, 4.398, 23.992], [7.153, 8.204, 22.45], [1.634, 2.899, 12.788], [0.15, 6.838, 23.917], [5.396, 6.793, 21.971], [3.796, 0.245, 20.469], [6.818, 5.893, 15.704], [5.408, 9.322, 22.168], [1.902, 6.797, 21.967], [3.466, 2.73, 20.117], [5.378, 3.366, 18.527], [7.148, 1.58, 23.955], [0.154, 9.635, 23.983], [0.152, 1.579, 23.944], [8.76, 1.312, 19.859], [3.654, 8.205, 22.447], [7.148, 6.838, 23.926], [7.253, 4.127, 18.58], [8.726, 8.459, 18.711], [5.315, 7.207, 11.672], [4.744, 0.581, 18.242], [8.894, 6.794, 21.968], [7.157, 9.635, 23.989], [0.11, 2.628, 20.363], [7.138, 2.697, 20.306], [0.234, 7.563, 20.25], [1.902, 5.546, 23.556], [0.737, 1.169, 15.428], [7.148, 2.952, 22.48], [10.448, 0.064, 19.859], [8.109, 8.45, 14.377], [8.9, 5.546, 23.558], [6.298, 7.231, 14.279], [7.487, 4.124, 16.53], [5.405, 0.284, 23.572], [1.906, 1.541, 21.992], [0.118, 3.657, 18.537], [8.903, 9.323, 22.166], [1.906, 0.284, 23.569], [4.165, 9.096, 13.776], [1.915, 1.134, 19.893], [5.57, 6.831, 19.549], [3.6, 8.316, 16.283], [7.109, 2.896, 15.334], [1.59, 1.737, 10.753], [5.084, 4.504, 11.623], [2.15, 3.405, 14.66], [4.478, 1.404, 16.717], [7.258, 9.464, 15.726], [1.896, 4.793, 15.682], [6.13, 3.354, 12.424], [9.526, 1.375, 13.789], [5.433, 8.182, 13.045], [8.465, 0.849, 12.579], [3.611, 4.056, 18.384], [1.223, 7.535, 13.888], [8.466, 6.828, 15.537], [1.234, 1.896, 18.129], [4.018, 9.584, 19.13], [7.537, 0.525, 16.341], [3.191, 5.323, 16.838], [6.417, 3.966, 14.166], [1.697, 2.308, 16.379], [7.871, 0.182, 18.052], [0.185, 9.383, 16.773], [1.484, 6.502, 15.341], [7.157, 8.03, 20.367], [8.433, 1.712, 15.238], [2.596, 6.994, 16.696], [3.73, 7.97, 20.137], [6.115, 1.646, 16.134], [3.465, 0.401, 15.705], [8.785, 2.681, 18.379]]}, "structure_after_r2SCAN": {"cell_angstrom": [10.5, 10.5, 29.0], "elements": "Si O Si Si Si O O Si O O Si O O O O O Si O Si O O O O Si O Si Si O O O O Si O O O Si Si Si O O O Si Si Si Si O Si O O O O O O Si O O Si O O O O O O O O O Si O O Si O O Hf Hf O O O O Hf O Hf O O O O O O O Hf O O O O Hf Hf O O O Hf Hf O O Hf Hf O O O Hf O O O O O O O Hf Hf O Hf O O O O O O O O Hf O Hf O Hf Hf O O Hf O Hf O Hf O Hf Hf O Al O O O Al O Al Al Al Al O Al Al O O Al Al O O Al O O O O O Al O O O O", "tags": "000101000001100001110101011000110100001110110110101011000011010011101011212221211122111211212222122122212211221122212211112211121211211221221111111111111111111111111111111111", "positions_angstrom": [[4.517, 4.554, 5.992], [3.075, 4.313, 6.685], [4.161, 9.939, 6.009], [6.959, 0.589, 11.962], [8.043, 7.101, 6.074], [4.145, 0.755, 10.082], [4.951, 3.144, 5.335], [3.866, 0.668, 8.49], [1.1, 3.578, 8.352], [8.564, 9.489, 8.44], [5.426, 1.963, 6.352], [10.013, 10.417, 10.424], [2.128, 10.134, 18.582], [9.339, 2.092, 8.08], [1.422, 2.11, 6.244], [8.844, 5.83, 5.478], [1.598, 0.598, 6.825], [5.885, 1.758, 12.213], [3.002, 1.023, 11.182], [7.284, 10.491, 10.451], [9.036, 8.365, 6.136], [3.239, 6.25, 10.265], [6.899, 2.22, 6.918], [0.351, 10.315, 15.186], [2.257, 0.732, 8.303], [4.808, 6.07, 10.753], [8.609, 9.66, 10.031], [7.51, 6.721, 7.572], [4.508, 1.939, 7.706], [8.569, 0.456, 6.183], [9.163, 5.734, 11.797], [9.772, 7.187, 11.494], [5.689, 4.797, 7.098], [7.552, 3.748, 11.566], [2.621, 10.382, 5.789], [6.006, 6.187, 7.871], [9.541, 4.578, 6.193], [8.461, 1.982, 6.699], [2.33, 7.128, 12.633], [5.753, 6.017, 9.431], [8.724, 8.204, 10.786], [9.264, 9.726, 6.973], [2.004, 6.292, 11.284], [7.164, 9.632, 18.882], [1.624, 3.633, 6.799], [3.247, 1.963, 12.451], [0.706, 0.521, 11.256], [5.227, 0.574, 5.537], [1.634, 4.775, 11.746], [0.638, 4.596, 5.934], [0.652, 7.005, 10.663], [5.017, 7.252, 7.15], [1.605, 9.428, 14.472], [3.283, 9.682, 14.934], [9.304, 4.631, 7.827], [4.519, 5.859, 5.0], [5.155, 7.275, 5.523], [0.322, 10.137, 7.018], [10.066, 7.848, 13.003], [0.437, 1.152, 12.729], [6.736, 7.377, 5.14], [9.868, 3.382, 12.945], [4.384, 8.617, 5.102], [4.37, 9.854, 7.648], [6.676, 9.618, 12.769], [9.82, 3.6, 10.297], [9.066, 4.111, 11.659], [8.979, 3.137, 5.677], [5.615, 9.056, 18.449], [10.008, 3.449, 8.712], [2.095, 10.142, 11.405], [9.522, 10.154, 14.313], [3.536, 3.21, 22.266], [2.106, 6.69, 19.679], [8.78, 1.799, 21.781], [3.538, 1.837, 23.741], [1.789, 4.328, 21.964], [6.971, 5.802, 19.874], [0.038, 3.213, 22.262], [7.002, 0.307, 20.067], [5.145, 1.935, 19.675], [1.669, 4.899, 18.944], [5.285, 1.799, 21.78], [3.534, 7.097, 23.712], [3.914, 5.788, 19.255], [1.589, 7.588, 17.974], [9.195, 5.484, 18.582], [1.792, 9.584, 21.952], [8.677, 7.029, 19.691], [6.161, 6.366, 17.496], [7.037, 4.658, 23.785], [0.644, 4.128, 16.424], [3.533, 4.655, 23.787], [0.04, 8.468, 22.233], [5.285, 5.806, 23.35], [8.785, 4.325, 21.97], [3.245, 2.992, 16.866], [3.543, 9.894, 23.771], [8.79, 0.543, 23.358], [0.31, 9.249, 18.46], [5.285, 4.325, 21.974], [0.039, 4.658, 23.779], [7.04, 8.464, 22.237], [1.548, 3.076, 12.629], [0.036, 7.097, 23.704], [5.282, 7.052, 21.758], [3.695, 0.504, 20.265], [6.703, 6.096, 15.501], [5.294, 9.582, 21.955], [1.789, 7.057, 21.754], [3.359, 2.992, 19.907], [5.278, 3.618, 18.336], [7.034, 1.84, 23.742], [0.041, 9.895, 23.771], [0.039, 1.839, 23.732], [8.661, 1.555, 19.65], [3.541, 8.465, 22.234], [7.034, 7.098, 23.713], [7.163, 4.377, 18.405], [8.615, 8.722, 18.512], [5.178, 7.416, 11.541], [4.634, 0.834, 18.039], [8.781, 7.054, 21.755], [7.044, 9.894, 23.776], [0.007, 2.887, 20.155], [7.038, 2.952, 20.105], [0.124, 7.817, 20.048], [1.788, 5.806, 23.343], [0.607, 1.399, 15.268], [7.034, 3.211, 22.268], [10.351, 0.316, 19.667], [7.997, 8.675, 14.223], [8.786, 5.805, 23.345], [6.155, 7.467, 14.134], [7.407, 4.36, 16.377], [5.292, 0.543, 23.359], [1.793, 1.801, 21.779], [0.011, 3.913, 18.317], [8.789, 9.582, 21.953], [1.792, 0.543, 23.356], [4.069, 9.364, 13.614], [1.805, 1.394, 19.682], [5.457, 7.084, 19.32], [3.483, 8.59, 16.122], [7.031, 3.134, 15.188], [1.566, 1.835, 10.65], [4.918, 4.704, 11.604], [2.074, 3.608, 14.495], [4.371, 1.672, 16.523], [7.164, 9.681, 15.587], [1.835, 5.026, 15.486], [6.023, 3.568, 12.315], [9.436, 1.614, 13.663], [5.32, 8.417, 12.889], [8.36, 1.086, 12.47], [3.508, 4.31, 18.199], [1.184, 7.759, 13.715], [8.353, 7.031, 15.33], [1.121, 2.146, 17.927], [3.909, 9.843, 18.923], [7.429, 0.759, 16.161], [3.104, 5.571, 16.667], [6.324, 4.221, 14.046], [1.604, 2.547, 16.177], [7.757, 0.443, 17.876], [0.1, 9.598, 16.58], [1.423, 6.736, 15.162], [7.042, 8.293, 20.156], [8.342, 1.942, 15.104], [2.507, 7.24, 16.517], [3.616, 8.231, 19.929], [6.014, 1.885, 15.952], [3.338, 0.672, 15.524], [8.689, 2.926, 18.188]]}, "run_times": ["melt and quench of 2 cells with the learned potential PET-MAD, 64 runs (174 atoms): 3,056 to 6,190 s each on 4 vCPUs (AMD EPYC).", "r²SCAN relaxation, 128 runs (174 atoms): 103 to 1,002 s each on 16 vCPUs (AMD EPYC, Intel Xeon).", "HSE06 single point, 4 runs (174 atoms): 357 to 930 s each on 16 vCPUs (AMD EPYC, Intel Xeon)."]}